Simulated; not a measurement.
{"formula": "Ba3Nb2MoO9", "space_group": "P-3m1", "property": "magnetic ordering temperature, exchange couplings and magnons", "method": {"name": "r²SCAN linear response, with a classical Monte Carlo", "program": "The DFT code and UppASD 6.0.2"}, "notes": ["These values belong to the calculated collinear order, which may well not be the real one, and another order would have others.", "The spins are turned slightly, with all the electrons free to relax, and the energy is mapped on E = −Σ J e·e over pairs of unit vectors, so a positive J favours parallel spins.", "The response leaves out the U with which the crystal was relaxed.", "The Curie–Weiss temperature is much rougher than an ordering temperature, and can have the wrong sign where couplings compete.", "A coupling's neighbours are the number of such pairs that an atom of its first site has, on average.", "The remaining notes are on the crystal's structure and ground state.", "r²SCAN+U can choose the wrong magnetic order, or give one to a crystal that really has none."], "caution": "Some of these results are doubtful; see the notes after them.", "structure": {"cell": {"a": 5.81, "c": 7.125}, "sites": [["Ba", "1a", 0, 0, 0], ["Ba", "2d", "1/3", "2/3", 0.3366], ["Nb", "2d", "1/3", "2/3", 0.8311], ["Mo", "1b", 0, 0, 0.5], ["O", "3e", 0.5, 0, 0], ["O", "6i", 0.1707, 0.8293, 0.6736]], "relaxed_in": "r²SCAN+U (U = 2.7 eV on Mo)", "starting_structure": "a calculated one from the Alexandria database"}, "values": {"curie_temperature_K": 303, "mean_field_temperature_K": 398, "curie_weiss_temperature_K": 398, "model_keeps_the_order": true, "magnon_bandwidth_meV": 165, "mean_spins_with_what_they_induce_μB": {"Mo": 2.0}, "chief_couplings": [{"pair": "Mo–Mo", "distance_Å": 5.81, "neighbours": 6, "J_meV": 10.1}, {"pair": "Mo–Mo", "distance_Å": 7.13, "neighbours": 2, "J_meV": 1.6}, {"pair": "Mo–Mo", "distance_Å": 9.19, "neighbours": 12, "J_meV": 5.3}, {"pair": "Mo–Mo", "distance_Å": 11.62, "neighbours": 6, "J_meV": -2.4}, {"pair": "Mo–Mo", "distance_Å": 12.33, "neighbours": 6, "J_meV": -1.2}, {"pair": "Mo–Mo", "distance_Å": 12.33, "neighbours": 6, "J_meV": -0.1}]}, "ground_state": {"method": "r²SCAN+U", "program": "dft", "energy_above_hull_meV_per_atom": 25, "magnetic_order": "ferromagnetic"}, "notes_on_the_results": {"notes": ["An oxide or a halide without a gap is often a false metal, whose couplings can be far from the real crystal's.", "In this calculation it is a metal. The moment on Nb (0.16 μB) counts as induced, and not as a spin. Induced moments are by Hirshfeld's partitioning.", "All of one atom's couplings add up to: Mo +103 meV. The model fades them out between 12 and 24 Å, and each sum is of the faded ones, though the chief couplings are given whole.", "In the model this order is stable against every small turn, so no spiral, canting or other order lies lower.", "The magnons are from linear spin-wave theory without anisotropy, and the stiffness D of ħω = Dq² is 526 meV Å², the geometric mean of three principal values that run from 310 to 1600. That is an exchange stiffness A of 2.0 pJ/m. But the long waves depend too much on distant couplings for that to be given as a value. The higher magnons would be broadened by the electrons' spin flips.", "The response is on a k-mesh of 525 points, with a smearing of 0.1 eV.", "A metal's distant couplings converge slowly. In our test on 142 metals of up to 16 atoms, by the force theorem, a k-mesh 1.5 times as fine, with the couplings faded out by 36 Å, changed the mean-field temperature by a median 1%. It changed those stiffnesses and magnon speeds that we would give as values by a median 3%, and one in ten by over 14%, and it reversed the order's stability against small turns in 9 of the metals.", "The remaining notes are on the crystal's structure and ground state.", "The lowest calculated mixture of competing phases rests on the fitted energy of Mo, with which that metal's compounds are usually off by 0.1 eV for each of its atoms, and seldom by over 0.3. Alloys and other metal-rich compounds of Mo are left out in r²SCAN+U, and one of them might lower the mixture.", "The Mo ions lie on a symmetry axis and, by a rough count from the net moment, may have their d level partly filled. Uniform strains that split it led to no clearly lower state, but no run started from a Jahn–Teller distortion that alternates from ion to ion. So r²SCAN+U could have missed a gap that needs such a distortion, or an order of the orbitals or charges.", "The ground state's Fermi level lies about 0.7 eV above a gap of about 0.9 eV, with 1 electron between them for every 15 atoms.", "The crystal comes out as a metal with its U, which suits insulators: a U favours moments, and an order of charges or orbitals that would open a gap can be missed."]}, "run_times": {"this_property": ["r²SCAN single point (15 atoms, 100 k-points, spin-polarised, light settings): 22 s on 4 vCPUs (AMD EPYC).", "r²SCAN single point with exchange couplings (15 atoms, 525 k-points, spin-polarised): 12 min on 4 vCPUs (Intel Xeon).", "UppASD, classical Heisenberg Monte Carlo temperature scan with the model's ground state and spin waves (1 spin and 135 couplings per cell, supercells of some thousands of spins): 2.2 min on 2 vCPUs (AMD EPYC).", "Together these used 52 vCPU-minutes."]}}